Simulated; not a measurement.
{"formula": "Mg8Ag", "space_group": "I4/mmm", "property": "optical response and colour of a metal", "method": {"name": "r²SCAN", "program": "dft", "known_error": "In our tests on 21 metals, its reflectance near 633 nm missed the measured one by 4 percentage points in the median, but by 19 to 28 in copper, TiN and AuAl₂, and in an earlier test by 38 in VN."}, "notes": ["The spectrum is that of independent particles, without local fields or spin–orbit coupling. The free electrons' damping isn't calculated, but taken as 0.1 eV. The transitions between bands are smeared by 0.1 eV, and their lifetimes, which would smooth peaks and dips, are left out.", "A reflectance is a flat surface's at normal incidence, and the colour is that of its mirror reflection in daylight. They and ε are means over polarisations. The film is free-standing and has that mean ε, and the sunlight is AM1.5G. The sphere is far smaller than the wavelength, and a value for a range is a mean over photon energy.", "The lowest plasmon is taken as the first energy at which ε₁ rises through zero with an ε₂ under 2, or under 5 if that zero is sharp. The strongest peak of energy loss can lie far higher. Over 8 eV ε₁ often grazes zero, so the plasmon can be many eV wide, and another zero could have counted. Its energy hasn't been tested against measurement."], "caution": "The crystal's structure or ground state is in some doubt; see the notes after the results.", "structure": {"cell": {"a": 9.778, "c": 4.022}, "sites": [["Mg", "8h", 0.3403, 0.3403, 0], ["Mg", "8i", 0.3312, 0, 0], ["Ag", "2a", 0, 0, 0]], "relaxed_in": "r²SCAN", "starting_structure": "a calculated one from the Alexandria database"}, "values": {"unscreened_plasma_energy_of_free_electrons_eV": 7.25, "least_unscreened_plasma_energy_over_polarisations_eV": 6.95, "polarisation_of_plasmon_and_onset": "along c", "lowest_plasmon_eV": 10.45, "interband_onset_eV": null, "reflectance_percent": {"450 nm": 90, "550 nm": 90, "633 nm": 89, "650 nm": 89}, "permittivity_at_633_nm": {"ε1": -32, "ε2": 11}, "interband_ε2": {"0.5 eV": 48, "0.75 eV": 67, "1 eV": 62, "1.25 eV": 41, "1.5 eV": 33, "2 eV": 10, "3 eV": 2.5, "5 eV": 0.53}, "plasmonic_quality_−ε1/ε2_at_633_nm": 2.8, "colour_CIELAB": {"L*": 96, "a*": 0, "b*": 0, "C*": 0}, "sunlight_absorbed_by_an_opaque_piece_percent": 12, "daylight_through_a_10_nm_film_percent": 23, "width_of_hyperbolic_range_eV": 0.0, "absorption_of_a_small_sphere_in_water_um2_per_um3": {"400 to 700 nm": 5.0, "700 to 1350 nm": 1.4}, "mean_interband_ε2_from_800_to_2500_nm": 51}, "ground_state": {"method": "r²SCAN", "program": "dft", "energy_above_hull_meV_per_atom": 45, "magnetic_order": "none"}, "notes_on_the_results": {"notes": ["The free electrons' plasma energy is 7.25 eV (7.0 across c and 7.8 along c). The plasmon is given for light polarised along c, where the crystal conducts best. With the transitions between bands, the lowest plasmon lies at 10.45 eV, where that polarisation's ε₁ rises through zero and ε₂, with the free electrons' part, is 0.28.", "Up to 8 eV, the mean ε₂ of the transitions between bands has local peaks of 78 at 0.9 eV and 0.65 at 5.5 eV. For light polarised along c, the ε₂ of the transitions between bands is already over 1 at 0.3 eV, the lowest energy that is looked at, so no onset is given. But it falls under 1 higher up. Counting only energies below 5 eV, it stays there longest from 3.62 eV, and that stretch lasts up to 19 eV, as far as is looked. A clear window, in which it stays under 1 just above the plasmon, is looked for only where the plasmon lies under 5 eV.", "At 633 nm, depending on the polarisation, it reflects 88% across c and 92% along c, a contrast of 3 points by the unrounded values.", "The absorption of a small sphere of it in water has no strong, clear peak between 0.5 and 5 eV, but rises to 936 μm² per μm³ by 5 eV. The sphere's plasmon needs ε₁ near −3.5 and a small ε₂.", "The remaining notes are on the crystal's structure and ground state.", "The crystal's relaxation moved far from the starting structure."]}, "run_times": {"this_property": ["r²SCAN single point with independent-particle optics (9 atoms, 375 k-points, 107 bands, k·p interpolation between the k-points): 96 s on 4 vCPUs (Intel Xeon)."]}}